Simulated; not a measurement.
{"formula": "In3AlAs4", "space_group": "P-43m", "property": "Seebeck coefficient against doping and temperature", "of": {"carriers": "holes"}, "method": {"name": "Boltzmann equation at a constant relaxation time, on r²SCAN's bands with spin–orbit coupling and without rVV10", "program": "The DFT code and BoltzTraP2 26.3.1", "known_error": "In our tests on 18 doped crystals with gaps under 1 eV in r²SCAN, it missed 76 measured coefficients by 24 μV/K in the median, and nine in ten by under 100."}, "notes": ["BoltzTraP2 interpolated the bands from 125 k-points that symmetry leaves distinct, and misses further points near the edges by about 1 meV.", "Each mass is that of one parabolic band with as many holes and the same conductivity or Seebeck coefficient. Those are of the holes alone, and count the undoped crystal's own among them.", "While one sign of carrier conducts, the coefficient depends on how the relaxation time changes with energy, and not on its length. The second set of values has scattering in proportion to the density of states, which in doped crystals missed measurements by more, nearly always falling short, and sometimes had the wrong sign.", "Doping only moves the Fermi level in the static crystal's bands, which is crude at 10²¹ per cm³. Phonon drag and polarons are left out, and whether the crystal can be so doped or so heated isn't calculated."], "caution": "Some of these results are doubtful; see the notes after them.", "structure": {"cell": {"a": 5.972}, "sites": [["In", "3c", 0, 0.5, 0.5], ["Al", "1a", 0, 0, 0], ["As", "4e", 0.2391, 0.2391, 0.2391]], "relaxed_in": "r²SCAN+rVV10", "starting_structure": "an ordered model of a disordered alloy, made by putting other elements into a structure from the Materials Project or the Crystallography Open Database and relaxing it with the learned potential PET-OMat"}, "values": {"net_doping_per_cm3": [1e+18, 1e+19, 1e+20, 1e+21], "seebeck_coefficient_microvolt_per_K": {"300 K": [491, 296, 130, 46], "600 K": [597, 403, 218, 89], "900 K": [306, 466, 280, 125]}, "seebeck_coefficient_with_scattering_by_density_of_states_microvolt_per_K": {"300 K": [429, 237, 81, 22], "600 K": [368, 329, 151, 45], "900 K": [-421, 116, 200, 69]}, "conductivity_over_relaxation_time_1e18_per_ohm_m_s": {"300 K": [0.047, 0.47, 4.6, 42], "600 K": [0.045, 0.45, 4.5, 42], "900 K": [0.067, 0.44, 4.4, 42]}, "undoped_seebeck_coefficient_microvolt_per_K": {"600 K": -425, "900 K": -267}, "undoped_seebeck_coefficient_with_scattering_by_density_of_states_microvolt_per_K": {"600 K": -516, "900 K": -328}, "undoped_conductivity_over_relaxation_time_1e18_per_ohm_m_s": {"600 K": 0.0062, "900 K": 0.095}, "undoped_carriers_of_each_sign_per_cm3": {"600 K": 1.4e+16, "900 K": 2.5e+17}, "fermi_level_below_the_valence_band_top_eV": {"300 K": [-0.08, -0.02, 0.07, 0.29], "600 K": [-0.22, -0.1, 0.04, 0.28], "900 K": [-0.38, -0.21, -0.02, 0.26]}, "conductivity_mass_in_electron_masses": {"300 K": [0.6, 0.6, 0.62, 0.66], "600 K": [0.62, 0.62, 0.63, 0.67], "900 K": [0.64, 0.64, 0.65, 0.67]}, "seebeck_mass_in_electron_masses": {"300 K": [0.98, 0.99, 1.1, 1.6], "600 K": [1.1, 1.1, 1.2, 1.6], "900 K": [1.3, 1.3, 1.3, 1.6]}, "highest_power_factor_over_relaxation_time_1e10_W_per_m_K2_s": {"300 K": 9.0, "600 K": 33, "900 K": 66}, "doping_at_that_power_factor_per_cm3": {"300 K": 1e+21, "600 K": 1e+21, "900 K": 1e+21}, "seebeck_coefficient_at_that_power_factor_microvolt_per_K": {"300 K": 46, "600 K": 89, "900 K": 125}, "with_a_coefficient_of_at_least_100_microvolt_per_K": {"highest_power_factor_over_relaxation_time_1e10_W_per_m_K2_s": {"300 K": 8.0, "600 K": 32}, "doping_at_that_power_factor_per_cm3": {"300 K": 2e+20, "600 K": 7e+20}, "seebeck_coefficient_at_that_power_factor_microvolt_per_K": {"300 K": 100, "600 K": 101}}, "gap_of_these_bands_eV": 0.67}, "ground_state": {"method": "r²SCAN+rVV10", "program": "dft", "energy_above_hull_meV_per_atom": 8, "magnetic_order": "none"}, "notes_on_the_results": {"notes": ["The undoped crystal's own electrons and holes change the coefficient by 10 μV/K or more up to 10¹⁸ per cm³ at 900 K, and the second set's often at heavier doping and lower temperature too. Those values hang on the gap, and on giving electrons and holes the same relaxation time. r²SCAN usually makes a gap too narrow. HSE06 gives these bands a gap of 0.93 eV.", "The bands have a gap of 0.67 eV, against a gap of 0.77 eV without spin–orbit coupling.", "Within 0.3 eV of their top, the valence bands have maxima at Γ (one valley, shared by 2 bands).", "The undoped values hang on the gap, and the coefficient above all on the assumption that electrons and holes have the same relaxation time. At 600 K they hold only for a perfect crystal, since a real one's defects can outnumber so few carriers. At 300 K the gap is too wide for the sums to give them.", "The highest power factor is sought among the dopings of 10¹⁷ to 10²¹ per cm³ that give the coefficient the carriers' own sign, and leave the Fermi level within 0.5 eV of the gap. At 300, 600 and 900 K it is still rising at one of those limits. At 300 and 600 K its coefficient is under 100 μV/K in size, so the carriers' own conduction of heat would leave a poor thermoelectric.", "The remaining notes are on the crystal's structure and ground state.", "At its size, the gap in r²SCAN+rVV10 is typically 20 to 40% too narrow, by our tests, and can be under half the real one."]}, "run_times": {"this_property": ["r²SCAN single point, 2 runs (8 atoms): 5 s (54 k-points) and 7 s (256 k-points) on 4 vCPUs (AMD EPYC).", "r²SCAN single point with band energies, 2 runs (8 atoms, 108 k-points): 5 s (bands at 3 k-points) and 12 s (bands at 51 k-points) on 4 vCPUs (AMD EPYC).", "r²SCAN+SOC single point with band energies, 3 runs (8 atoms, 5×5×5 k-mesh): from 13 s (bands at 19 k-points) to 22 s (bands at 59 k-points) on 16 vCPUs (AMD EPYC), summing to 50 s.", "r²SCAN+SOC single point with band energies (8 atoms, 5×5×5 k-mesh, bands at 8 k-points): 22 s on 4 vCPUs (AMD EPYC).", "BoltzTraP2, band interpolation and Boltzmann transport (8 atoms, 18 bands, 125 irreducible k-points): 10 s on 4 vCPUs (AMD EPYC).", "BoltzTraP2, band interpolation and search for valleys (8 atoms, 18 bands, 125 irreducible k-points): 8 s on 4 vCPUs (AMD EPYC).", "Together these used 18 vCPU-minutes."]}}